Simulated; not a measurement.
{"formula": "LaIrPdSn2", "space_group": "P2_1/m", "property": "electric field gradients and quadrupole couplings", "method": {"name": "r²SCAN", "program": "our DFT code", "known_error": "These runs use's own PAW data, which differ from the ground state's."}, "notes": ["The gradients are for atoms at rest. Vzz is the tensor's principal value of largest size. A coupling is the size of eQVzz/h, for the isotope's tabulated quadrupole moment Q (Stone, IAEA, INDC(NDS)-0833, 2021). A site's number counts its element's sites in the structure's order.", "Spin–orbit coupling is left out, which can move the gradients at and beside Ir and Sn. In our tests it moved some heavy elements' by next to nothing, and Bi's in Bi₂Se₃ by over half."], "caution": "Some of these results are doubtful; see the notes after them.", "structure": {"cell": {"a": 4.671, "b": 4.641, "c": 10.362, "beta": 92.09}, "sites": [["La", "2e", 0.2386, 0.25, 0.2525], ["Ir", "2e", 0.2645, 0.25, 0.6277], ["Pd", "2e", 0.7957, 0.25, 0.0017], ["Sn", "2e", 0.2832, 0.25, 0.8767], ["Sn", "2e", 0.7539, 0.25, 0.5007]], "relaxed_in": "r²SCAN", "starting_structure": "a calculated one from the Open Quantum Materials Database"}, "values": {"sites": {"La": {"Vzz_1e21_V_per_m2": 6.2, "asymmetry": 0.12, "isotope": "139La", "quadrupole_coupling_size_MHz": 30.9, "highest_NQR_line_MHz": 6.61}, "Ir": {"Vzz_1e21_V_per_m2": 0.66, "asymmetry": 0.21, "Vzz_axis": "at 29° to its shortest bond (to Sn)", "isotope": "191Ir", "quadrupole_coupling_size_MHz": 13.1, "highest_NQR_line_MHz": 6.59}, "Pd": {"Vzz_1e21_V_per_m2": 6.69, "asymmetry": 0.29, "isotope": "105Pd", "quadrupole_coupling_size_MHz": 107, "highest_NQR_line_MHz": 31.5}, "Sn1": {"Vzz_1e21_V_per_m2": -6.69, "asymmetry": 0.12}, "Sn2": {"Vzz_1e21_V_per_m2": -6.6, "asymmetry": 0.06}}}, "ground_state": {"method": "r²SCAN", "program": "our DFT code", "energy_above_hull_meV_per_atom": 0, "magnetic_order": "none"}, "notes_on_the_results": {"notes": ["At Ir, a coarser mesh of k-points changes the gradient by 12%.", "By Löwdin's projections in our DFT code, Ir's d orbitals hold 8.22 electrons, and dxy + dx²−y² − (dxz + dyz)/2 − dz² is −0.04, with z along the axis of Vzz. These counts move charge from anions to cations, so they compare only between sites with like neighbours, and to about 0.03 electron. A positive imbalance makes Vzz more positive, but uneven p orbitals, which aren't counted, often outweigh it.", "The gradient at Pd is what is left of large parts that cancel. In our repeats of gradients over 0.3 × 10²¹ V/m² that passed our other checks, our DFT code's and VASP's sizes differed by over a quarter at 3 of 36 sites of Pd.", "The gradient at Ir is less sure than the known error says.", "At La, Pd, Sn1 and Sn2, a coarser mesh of k-points may change the gradient by up to a quarter, or by 0.04 × 10²¹ V/m² where it is small."]}, "run_times": {"this_property": ["Our DFT code, r²SCAN single point with electric field gradients (10 atoms, 1,728 k-points): 46 s on 16 vCPUs (Intel Xeon).", "Our DFT code, r²SCAN single point with electric field gradients on a coarser k-mesh as a check (10 atoms, 864 k-points): 3.6 min on 4 vCPUs (Intel Xeon).", "Our DFT code, r²SCAN single point (10 atoms, 432 k-points): 20 s on 16 vCPUs (AMD EPYC).", "Together these used 32 vCPU-minutes."]}}